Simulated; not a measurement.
{"formula": "Ba3Sr4In4", "space_group": "Immm", "property": "plasma frequency and Fermi velocity", "method": {"name": "r²SCAN", "program": "The DFT code and BoltzTraP2 26.3.1", "known_error": "In our tests on 28 metals, its plasma frequencies missed the measured ones by 13% in the median and were mostly too high, most of all in the magnets Fe and FeSn, at 1.7 and 2.6 times the measured."}, "notes": ["BoltzTraP2 interpolated the bands from 560 irreducible k-points. The sums over the Fermi surface are at 300 K, without spin–orbit coupling. The plasma frequency is Drude's, unscreened. All electrons are taken to have one mean free path λ, which isn't calculated. Correlations that make electrons heavier are left out.", "These are the figures of the magnetic order that is given, and can change much with that order."], "caution": "The crystal's structure or ground state is in some doubt; see the notes after the results.", "values": {"plasma_frequency_eV": 1.35, "rms_fermi_velocity_1e5_m_per_s": 1.98, "resistivity_times_mean_free_path_1e-16_ohm_m2": 59.7, "lowest_plasma_frequency_eV": 0.94, "highest_plasma_frequency_eV": 1.56, "resistivity_times_mean_free_path_along_best_axis_1e-16_ohm_m2": 45.0, "resistivity_times_mean_free_path_along_worst_axis_1e-16_ohm_m2": 112, "spin_polarisation_of_current_percent": 59}, "structure": {"cell": {"a": 5.781, "b": 8.656, "c": 18.703}, "sites": [["Ba", "2a", 0, 0, 0], ["Ba", "4j", 0.5, 0, 0.3903], ["Sr", "8l", 0, 0.2826, 0.3255], ["In", "4h", 0, 0.1626, 0.5], ["In", "4i", 0, 0, 0.2001]], "relaxed_in": "r²SCAN", "starting_structure": "a calculated one from the Alexandria database"}, "ground_state": {"method": "r²SCAN", "program": "dft", "energy_above_hull_meV_per_atom": 48, "magnetic_order": "ferrimagnetic", "kind_of_order_is_decided_in_this_method": false}, "notes_on_the_results": {"notes": ["The plasma frequency is 1.56 eV along b, 1.48 along a and 0.94 along c, with a root mean square of 1.35.", "The resistivity times λ is 45.0 × 10⁻¹⁶ Ω m² along b, 52.5 along a and 112 along c, with a harmonic mean of 59.7.", "The mean plasma frequency is 1.21 eV for the majority spin and 0.61 eV for the minority spin, which add in squares. In these sums the two spins have 0.52 and 0.25 states per eV and atom, with root-mean-square velocities of 2.14 and 1.58 × 10⁵ m/s. With one relaxation time, the current's spin polarisation is 59%, in favour of the majority spin.", "The remaining notes are on the crystal's structure and ground state.", "The magnetic order is undecided, since a rougher run with opposed spins, which are slight within the atomic spheres, ended near or below parallel spins and wasn't followed up. DFT often gives a metal weak moments that the real one lacks, so this one's may not be real."]}, "run_times": {"this_property": ["r²SCAN single point with band energies, 7 runs (11 atoms, 192 k-points, spin-polarised): from 31 s (bands at 34 k-points) to 1.9 min (bands at 320 k-points) on 16 vCPUs (Intel Xeon), summing to 8.7 min.", "BoltzTraP2, band interpolation and Boltzmann transport, 4 runs (11 atoms): from 3 s (15 bands, 34 irreducible k-points) to 5 s (16 bands, 560 irreducible k-points) on 4 vCPUs, summing to 15 s.", "Together these used 2.3 vCPU-hours."]}}